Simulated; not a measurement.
{"formula": "BaNi2P2", "space_group": "I4/mmm", "property": "surface energy and work function", "of": {"face": "(0 0 1)", "termination": "half a plane of Ba, with P at 1.93 Å beneath it as cut"}, "method": {"name": "r²SCAN on a slab", "program": "dft", "known_error": "In our r²SCAN tests, work functions were 0.2 eV too low on average and up to 0.7 (37 faces of 16 crystals), and five elements' mean surface energies within 21% of measurement; compounds' are untested."}, "notes": ["Those differ slightly, which adds to the error of any difference between the runs, and can by itself fail a check.", "The surface stress is rough: in our test on one face of a metal, it went from 0.8 to 1.9 N/m with the mesh and the thickness.", "The cut leaves half of one plane on each side, and a face that ends in a whole plane can have very different values.", "The cut breaks 26.2 Ba–P (3.37 Å) bonds per nm², for the two new faces together.", "The slab is bare and stoichiometric. A learned potential (PET-OMat) chose its cut and starting positions, from which r²SCAN relaxed it. A reconstruction may have been missed, and no other thickness was tried."], "values": {"surface_energy_J_per_m2": 0.78, "work_function_eV": 1.55, "tensile_surface_stress_averaged_over_directions_N_per_m": 1.0, "outer_atoms_move_out_from_slab_middle_A": {"Ba": -0.35}}, "structure": {"cell": {"a": 3.906, "c": 12.024}, "sites": [["Ba", "2a", 0, 0, 0], ["Ni", "4d", 0, 0.5, 0.25], ["P", "4e", 0, 0, 0.3398]], "relaxed_in": "r²SCAN", "starting_structure": "a calculated one from the Materials Project", "slab": {"atoms": 30, "thickness_A": 18.0, "surface_cell": {"a": 5.52, "b": 5.52, "gamma": 90.0}}}, "ground_state": {"method": "r²SCAN", "program": "dft", "energy_above_hull_meV_per_atom": 0, "magnetic_order": "none"}, "run_times": {"this_property": ["The learned potential PET-OMat, first guess at the structure, which DFT may not use (5 atoms): 8 s on 4 vCPUs (Intel Xeon).", "The learned potential PET-OMat, screening and relaxations of candidate slabs, 3 runs (at most 112 atoms): from 27 s (1 face) to 2.0 min (12 faces) on 16 vCPUs, summing to 3.1 min.", "r²SCAN relaxation in a fixed cell, 3 runs (cell with vacuum): from 35 s (20 atoms, 60 k-points, 4 steps) to 91 s (40 atoms, 30 k-points, 7 steps) on 16 vCPUs (AMD EPYC), summing to 3.2 min.", "r²SCAN single point, 4 runs: from 34 s (10 atoms, 1,134 k-points) to 92 s (40 atoms, 63 k-points, cell with vacuum) on 16 vCPUs (AMD EPYC), summing to 3.8 min.", "r²SCAN single point (5 atoms, 3,528 k-points): 61 s on 4 vCPUs (AMD EPYC).", "r²SCAN single point, 2 runs: 63 s (5 atoms, 2,352 k-points) and 72 s (10 atoms, 1,100 k-points) on 4 vCPUs (Intel Xeon).", "r²SCAN relaxation in a fixed cell (30 atoms, 49 k-points, cell with vacuum, 4 steps): 40 s on 16 vCPUs (AMD EPYC).", "r²SCAN single point (30 atoms, 100 k-points, cell with vacuum): 8.2 min on 4 vCPUs (Intel Xeon Platinum 8488C).", "Together these used 3.6 vCPU-hours.", "These runs were for 4 cuts of its faces together."]}}